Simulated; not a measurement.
{"formula": "ZnIn2Te4", "space_group": "I-4", "property": "piezoelectric response", "method": {"name": "r²SCAN+rVV10, from the Berry phases and stresses of strained cells, the Born charges and the vibrations at Γ, at 0 K, with the response to a field in r²SCAN", "program": "dft", "known_error": "In our tests of r²SCAN on three crystals like wurtzite, d₃₃ was 2 to 20% from the measured one, and a soft crystal's coefficients, or those whose electrons' and atoms' parts largely cancel, can be much further off."}, "notes": ["The coefficients are the independent ones of one domain, in Voigt's notation, with x along a and y in the plane of a and b. e is for a held strain, and d for a free crystal.", "The values leave out spin–orbit coupling.", "The remaining notes are on the crystal's structure and ground state.", "The gap in r²SCAN+rVV10 is typically 20 to 30% too narrow, by our tests.", "With spin–orbit coupling a gap in r²SCAN+rVV10 is usually too narrow, so it needn't be nearer the real one than the gap without."], "caution": "Some of these results are doubtful; see the notes after them.", "structure": {"cell": {"a": 6.157, "c": 12.335}, "sites": [["Zn", "2a", 0, 0, 0], ["In", "2b", 0, 0, 0.5], ["In", "2c", 0, 0.5, 0.25], ["Te", "8g", 0.2134, 0.2648, 0.8676]], "relaxed_in": "r²SCAN+rVV10", "starting_structure": "a calculated one from the Materials Project"}, "values": {"largest_longitudinal_e_C_per_m2": 0.16, "largest_longitudinal_d_pC_per_N": 3.5, "largest_shear_d_pC_per_N": 6.6, "size_of_hydrostatic_d_pC_per_N": 0.0, "largest_longitudinal_g_mV_m_per_N": 33.7, "largest_thickness_coupling_k2_percent": 0.4, "largest_shear_thickness_coupling_k2_percent": 0.8, "largest_clamped_film_e31f_C_per_m2": 0.15, "largest_harvesting_figure_GPa": 0.2, "e_C_per_m2": {"e14": -0.13, "e15": 0.05, "e31": 0.03, "e36": -0.15}, "d_pC_per_N": {"d14": -5.4, "d15": 2.1, "d31": 1.7, "d36": -5.7}, "elastic_constants_GPa": {"C11": 46.2, "C12": 25.7, "C13": 24.0, "C33": 45.5, "C44": 23.6, "C66": 26.2, "C16": 0.3}}, "ground_state": {"method": "r²SCAN+rVV10", "program": "dft", "energy_above_hull_meV_per_atom": 0, "magnetic_order": "none"}, "notes_on_the_results": {"notes": ["The longitudinal e is largest in size along (x, y, z) = (0.48, 0.66, 0.58), at −0.16 C/m². Of that, +0.53 comes from the electrons with the atoms held, and −0.69 from the atoms' shifts.", "A plate's most nearly longitudinal thickness vibration has a coupling k² of up to 0.4%, with the plate's normal along (x, y, z) = (0.45, 0.68, 0.58). Along it, the static permittivity with the cell held is 11.6, and the stiffness against stretching is 63 GPa. A shear thickness vibration's k² is up to 0.8%, with the normal along (x, y, z) = (−0.11, 0.69, 0.71). Its motion is along (x, y, z) = (0.99, 0.10, 0.13), with an e of 0.14 C/m² in size and a stiffness at zero field of 24.2 GPa. The static permittivity along that normal is 11.7.", "In a film that its substrate holds in the plane, the transverse coefficient e₃₁,f, which is the charge on its faces for a stretch in the plane, is up to 0.15 C/m² in size, with the film's normal along c. With that normal, e₃₁,f is −0.15 C/m² for a stretch along (x, y, z) = (0.63, 0.78, 0.00), against +0.15 for one across that. Of the −0.15, +0.49 comes from the electrons with the atoms held, and −0.64 from the atoms' shifts, to which the vibration at 156 cm⁻¹ (57% Te and 43% In, by kinetic energy) gives −0.37. The harvesting figure e₃₁,f²/ε is up to 0.2 GPa, with the normal along c, where the film's relative permittivity is 11.9.", "In size, the largest longitudinal d is 3.5 pC/N, along (x, y, z) = (0.44, 0.69, 0.58). The largest voltage coefficient g of a plate with electrodes on its faces, which is d over the free crystal's permittivity, both along its normal, is 33.7 mV m/N, along (x, y, z) = (0.44, 0.69, 0.57). The largest shear coefficient of any cut is 6.6 pC/N in size, with the field along c, and the shear in the plane normal to the field. The crystal isn't polar, so an equal pressure on all sides gives no polarisation.", "The electrons' and the atoms' parts largely cancel, so e and the figures that follow from it are rough."]}, "run_times": {"this_property": ["r²SCAN+rVV10 finite-difference Γ-point phonons with their ground state (7 atoms, 5×5×5 k-mesh): 66 s on 16 vCPUs (AMD EPYC).", "r²SCAN DFPT permittivity and Born charges with their ground state (7 atoms, 5×5×5 k-mesh, 9×9×9 k-mesh for the density and further k-points of its own for the field's response): 2.9 min on 4 vCPUs (Intel Xeon 6975P-C).", "r²SCAN+rVV10 single point with Berry-phase polarisation, 3 runs (7 atoms, 6×6×6 k-mesh): 79 to 98 s each on 4 vCPUs (AMD EPYC), summing to 4.5 min.", "r²SCAN+rVV10 single point with Berry-phase polarisation, 2 runs (7 atoms, 6×6×6 k-mesh): 47 to 57 s each on 16 vCPUs (AMD EPYC).", "Together these used 75 vCPU-minutes."]}}